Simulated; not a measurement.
{"series": "dissociative adsorption, as the crystal changes (reaction: SbH₃(g) → SbH₂* + H*; face: (001)-2×1; cover of the other sites: none; site: neighbouring atoms of two dimers in one row)", "what_changes": "the crystal", "about": "These values are gathered from the members' own records, and the series may have further members that aren't given here. A pair of members is compared in the methods that have both. The methods disagree on it if two put it in opposite orders, each by more than any stated margin, and it's otherwise too close to tell if one is within that margin. Signs are counted likewise. A percentage is null where the mean size is within the margin. Agreement between methods doesn't show that they're right.", "quantities": [{"quantity": "the barrier from the lowest earlier minimum on the surface to the saddle, in eV", "methods_and_checks": ["Plane-wave PAW DFT on slabs in the DFT code, with no zero-point terms. A learned potential proposed the structures, r²SCAN+rVV10 converged them, and any other method is a single point on those. This sort of step missed our check against measurements. Against 3 measured activation energies of hydrides' and HCl's sticking on Si(001) and Ge(001), with zero-point terms added and the lowest of our mechanisms for each, r²SCAN+rVV10 was off by 0.33 eV on average (98% of their mean size), and too low in each. On the same structures the error was 0.26 eV (77%) in HSE06-D3(BJ), 0.21 eV (62%) in rev-vdW-DF2, 0.19 eV (57%) in RPBE. An apparent activation energy of sticking is only a rough measure of the saddle's energy from the gas. RPBE has no dispersion term, so can put a state that dispersion binds, as it does a large adsorbed molecule, far too high. The methods' agreement is therefore also counted without it."], "members": [{"member": "Ge, at neighbouring atoms of two dimers in one row (bare Ge and bare Ge)", "note": "Its own record lists a doubt.", "r²SCAN+rVV10": 0.32, "HSE06-D3(BJ)": 0.38, "rev-vdW-DF2": 0.35, "RPBE": 0.38}, {"member": "Si, at neighbouring atoms of two dimers in one row (bare Si and bare Si)", "note": "Its own record lists a doubt.", "r²SCAN+rVV10": 0.39, "HSE06-D3(BJ)": 0.53, "rev-vdW-DF2": 0.29, "RPBE": 0.29}], "agreement": {"margin": 0.03, "all methods but RPBE": {"on_each_member's_sign": {"agree": 2, "disagree": 0}, "on_each_pair's_order": {"agree": 0, "disagree": 1}}, "all methods": {"on_each_member's_sign": {"agree": 2, "disagree": 0}, "on_each_pair's_order": {"agree": 0, "disagree": 1}}, "HSE06-D3(BJ) against r²SCAN+rVV10": {"on_each_member's_sign": {"agree": 2, "disagree": 0}, "on_each_pair's_order": {"agree": 1, "disagree": 0}, "mean_difference": 0.1, "mean_absolute_difference_as_percent_of_the_mean_size": 28.2, "mean_absolute_difference_in_changes_between_members_as_percent_of_their_mean_size": 114.3}, "rev-vdW-DF2 against r²SCAN+rVV10": {"on_each_member's_sign": {"agree": 2, "disagree": 0}, "on_each_pair's_order": {"agree": 0, "disagree": 1}, "mean_difference": -0.035, "mean_absolute_difference_as_percent_of_the_mean_size": 18.3, "mean_absolute_difference_in_changes_between_members_as_percent_of_their_mean_size": 185.7}, "RPBE against r²SCAN+rVV10": {"on_each_member's_sign": {"agree": 2, "disagree": 0}, "on_each_pair's_order": {"agree": 0, "disagree": 1}, "mean_difference": -0.02, "mean_absolute_difference_as_percent_of_the_mean_size": 22.5, "mean_absolute_difference_in_changes_between_members_as_percent_of_their_mean_size": 228.6}}}, {"quantity": "the largest rise on the whole way from the reactants to the products, any desorption included, in eV", "methods_and_checks": ["Plane-wave PAW DFT on slabs in the DFT code, with no zero-point terms. A learned potential proposed the structures, r²SCAN+rVV10 converged them, and any other method is a single point on those. This sort of step missed our check against measurements. Against 3 measured activation energies of hydrides' and HCl's sticking on Si(001) and Ge(001), with zero-point terms added and the lowest of our mechanisms for each, r²SCAN+rVV10 was off by 0.33 eV on average (98% of their mean size), and too low in each. On the same structures the error was 0.26 eV (77%) in HSE06-D3(BJ), 0.21 eV (62%) in rev-vdW-DF2, 0.19 eV (57%) in RPBE. An apparent activation energy of sticking is only a rough measure of the saddle's energy from the gas. RPBE has no dispersion term, so can put a state that dispersion binds, as it does a large adsorbed molecule, far too high. The methods' agreement is therefore also counted without it."], "members": [{"member": "Ge, at neighbouring atoms of two dimers in one row (bare Ge and bare Ge)", "note": "Its own record lists a doubt.", "r²SCAN+rVV10": 0.32, "HSE06-D3(BJ)": 0.38, "rev-vdW-DF2": 0.35, "RPBE": 0.38}, {"member": "Si, at neighbouring atoms of two dimers in one row (bare Si and bare Si)", "note": "Its own record lists a doubt.", "r²SCAN+rVV10": 0.39, "HSE06-D3(BJ)": 0.53, "rev-vdW-DF2": 0.29, "RPBE": 0.29}], "agreement": {"margin": 0.03, "all methods but RPBE": {"on_each_member's_sign": {"agree": 2, "disagree": 0}, "on_each_pair's_order": {"agree": 0, "disagree": 1}}, "all methods": {"on_each_member's_sign": {"agree": 2, "disagree": 0}, "on_each_pair's_order": {"agree": 0, "disagree": 1}}, "HSE06-D3(BJ) against r²SCAN+rVV10": {"on_each_member's_sign": {"agree": 2, "disagree": 0}, "on_each_pair's_order": {"agree": 1, "disagree": 0}, "mean_difference": 0.1, "mean_absolute_difference_as_percent_of_the_mean_size": 28.2, "mean_absolute_difference_in_changes_between_members_as_percent_of_their_mean_size": 114.3}, "rev-vdW-DF2 against r²SCAN+rVV10": {"on_each_member's_sign": {"agree": 2, "disagree": 0}, "on_each_pair's_order": {"agree": 0, "disagree": 1}, "mean_difference": -0.035, "mean_absolute_difference_as_percent_of_the_mean_size": 18.3, "mean_absolute_difference_in_changes_between_members_as_percent_of_their_mean_size": 185.7}, "RPBE against r²SCAN+rVV10": {"on_each_member's_sign": {"agree": 2, "disagree": 0}, "on_each_pair's_order": {"agree": 0, "disagree": 1}, "mean_difference": -0.02, "mean_absolute_difference_as_percent_of_the_mean_size": 22.5, "mean_absolute_difference_in_changes_between_members_as_percent_of_their_mean_size": 228.6}}}, {"quantity": "the saddle's energy from the gas, in eV", "methods_and_checks": ["Plane-wave PAW DFT on slabs in the DFT code, with no zero-point terms. A learned potential proposed the structures, r²SCAN+rVV10 converged them, and any other method is a single point on those. This sort of step missed our check against measurements. Against 3 measured activation energies of hydrides' and HCl's sticking on Si(001) and Ge(001), with zero-point terms added and the lowest of our mechanisms for each, r²SCAN+rVV10 was off by 0.33 eV on average (98% of their mean size), and too low in each. On the same structures the error was 0.26 eV (77%) in HSE06-D3(BJ), 0.21 eV (62%) in rev-vdW-DF2, 0.19 eV (57%) in RPBE. An apparent activation energy of sticking is only a rough measure of the saddle's energy from the gas. RPBE has no dispersion term, so can put a state that dispersion binds, as it does a large adsorbed molecule, far too high. The methods' agreement is therefore also counted without it."], "members": [{"member": "Ge, at neighbouring atoms of two dimers in one row (bare Ge and bare Ge)", "note": "Its own record lists a doubt.", "r²SCAN+rVV10": -0.51, "HSE06-D3(BJ)": -0.66, "rev-vdW-DF2": -0.29, "RPBE": 0.2}, {"member": "Si, at neighbouring atoms of two dimers in one row (bare Si and bare Si)", "note": "Its own record lists a doubt.", "r²SCAN+rVV10": -0.58, "HSE06-D3(BJ)": -0.69, "rev-vdW-DF2": -0.53, "RPBE": -0.07}], "agreement": {"margin": 0.03, "all methods but RPBE": {"on_each_member's_sign": {"agree": 2, "disagree": 0}, "on_each_pair's_order": {"agree": 0, "disagree": 0, "too_close_to_tell": 1}}, "all methods": {"on_each_member's_sign": {"agree": 1, "disagree": 1}, "on_each_pair's_order": {"agree": 0, "disagree": 0, "too_close_to_tell": 1}}, "HSE06-D3(BJ) against r²SCAN+rVV10": {"on_each_member's_sign": {"agree": 2, "disagree": 0}, "on_each_pair's_order": {"agree": 0, "disagree": 0, "too_close_to_tell": 1}, "mean_difference": -0.13, "mean_absolute_difference_as_percent_of_the_mean_size": 23.9, "mean_absolute_difference_in_changes_between_members_as_percent_of_their_mean_size": 57.1}, "rev-vdW-DF2 against r²SCAN+rVV10": {"on_each_member's_sign": {"agree": 2, "disagree": 0}, "on_each_pair's_order": {"agree": 1, "disagree": 0}, "mean_difference": 0.135, "mean_absolute_difference_as_percent_of_the_mean_size": 24.8, "mean_absolute_difference_in_changes_between_members_as_percent_of_their_mean_size": 242.9}, "RPBE against r²SCAN+rVV10": {"on_each_member's_sign": {"agree": 1, "disagree": 1}, "on_each_pair's_order": {"agree": 1, "disagree": 0}, "mean_difference": 0.61, "mean_absolute_difference_as_percent_of_the_mean_size": 111.9, "mean_absolute_difference_in_changes_between_members_as_percent_of_their_mean_size": 285.7}}}, {"quantity": "the adsorption energy, in eV", "methods_and_checks": ["Plane-wave PAW DFT on slabs in the DFT code, with no zero-point terms. A learned potential proposed the structures, r²SCAN+rVV10 converged them, and any other method is a single point on those. This sort of step missed our check against measurements. Against 3 measured activation energies of hydrides' and HCl's sticking on Si(001) and Ge(001), with zero-point terms added and the lowest of our mechanisms for each, r²SCAN+rVV10 was off by 0.33 eV on average (98% of their mean size), and too low in each. On the same structures the error was 0.26 eV (77%) in HSE06-D3(BJ), 0.21 eV (62%) in rev-vdW-DF2, 0.19 eV (57%) in RPBE. An apparent activation energy of sticking is only a rough measure of the saddle's energy from the gas. RPBE has no dispersion term, so can put a state that dispersion binds, as it does a large adsorbed molecule, far too high. The methods' agreement is therefore also counted without it."], "members": [{"member": "Ge, at neighbouring atoms of two dimers in one row (bare Ge and bare Ge)", "note": "Its own record lists a doubt.", "r²SCAN+rVV10": -0.83, "HSE06-D3(BJ)": -1.03, "rev-vdW-DF2": -0.64, "RPBE": -0.18}, {"member": "Si, at neighbouring atoms of two dimers in one row (bare Si and bare Si)", "note": "Its own record lists a doubt.", "r²SCAN+rVV10": -0.97, "HSE06-D3(BJ)": -1.22, "rev-vdW-DF2": -0.82, "RPBE": -0.36}], "agreement": {"margin": 0.03, "all methods but RPBE": {"on_each_member's_sign": {"agree": 2, "disagree": 0}, "on_each_pair's_order": {"agree": 1, "disagree": 0}}, "all methods": {"on_each_member's_sign": {"agree": 2, "disagree": 0}, "on_each_pair's_order": {"agree": 1, "disagree": 0}}, "HSE06-D3(BJ) against r²SCAN+rVV10": {"on_each_member's_sign": {"agree": 2, "disagree": 0}, "on_each_pair's_order": {"agree": 1, "disagree": 0}, "mean_difference": -0.225, "mean_absolute_difference_as_percent_of_the_mean_size": 25.0, "mean_absolute_difference_in_changes_between_members_as_percent_of_their_mean_size": 35.7}, "rev-vdW-DF2 against r²SCAN+rVV10": {"on_each_member's_sign": {"agree": 2, "disagree": 0}, "on_each_pair's_order": {"agree": 1, "disagree": 0}, "mean_difference": 0.17, "mean_absolute_difference_as_percent_of_the_mean_size": 18.9, "mean_absolute_difference_in_changes_between_members_as_percent_of_their_mean_size": 28.6}, "RPBE against r²SCAN+rVV10": {"on_each_member's_sign": {"agree": 2, "disagree": 0}, "on_each_pair's_order": {"agree": 1, "disagree": 0}, "mean_difference": 0.63, "mean_absolute_difference_as_percent_of_the_mean_size": 70.0, "mean_absolute_difference_in_changes_between_members_as_percent_of_their_mean_size": 28.6}}}, {"quantity": "the reaction energy, in eV", "methods_and_checks": ["Plane-wave PAW DFT on slabs in the DFT code, with no zero-point terms. A learned potential proposed the structures, r²SCAN+rVV10 converged them, and any other method is a single point on those. This sort of step missed our check against measurements. Against 3 measured activation energies of hydrides' and HCl's sticking on Si(001) and Ge(001), with zero-point terms added and the lowest of our mechanisms for each, r²SCAN+rVV10 was off by 0.33 eV on average (98% of their mean size), and too low in each. On the same structures the error was 0.26 eV (77%) in HSE06-D3(BJ), 0.21 eV (62%) in rev-vdW-DF2, 0.19 eV (57%) in RPBE. An apparent activation energy of sticking is only a rough measure of the saddle's energy from the gas. RPBE has no dispersion term, so can put a state that dispersion binds, as it does a large adsorbed molecule, far too high. The methods' agreement is therefore also counted without it."], "members": [{"member": "Ge, at neighbouring atoms of two dimers in one row (bare Ge and bare Ge)", "note": "Its own record lists a doubt.", "r²SCAN+rVV10": -1.75, "HSE06-D3(BJ)": -1.85, "rev-vdW-DF2": -1.4, "RPBE": -0.94}, {"member": "Si, at neighbouring atoms of two dimers in one row (bare Si and bare Si)", "note": "Its own record lists a doubt.", "r²SCAN+rVV10": -2.53, "HSE06-D3(BJ)": -2.61, "rev-vdW-DF2": -2.11, "RPBE": -1.67}], "agreement": {"margin": 0.03, "all methods but RPBE": {"on_each_member's_sign": {"agree": 2, "disagree": 0}, "on_each_pair's_order": {"agree": 1, "disagree": 0}}, "all methods": {"on_each_member's_sign": {"agree": 2, "disagree": 0}, "on_each_pair's_order": {"agree": 1, "disagree": 0}}, "HSE06-D3(BJ) against r²SCAN+rVV10": {"on_each_member's_sign": {"agree": 2, "disagree": 0}, "on_each_pair's_order": {"agree": 1, "disagree": 0}, "mean_difference": -0.09, "mean_absolute_difference_as_percent_of_the_mean_size": 4.2, "mean_absolute_difference_in_changes_between_members_as_percent_of_their_mean_size": 2.6}, "rev-vdW-DF2 against r²SCAN+rVV10": {"on_each_member's_sign": {"agree": 2, "disagree": 0}, "on_each_pair's_order": {"agree": 1, "disagree": 0}, "mean_difference": 0.385, "mean_absolute_difference_as_percent_of_the_mean_size": 18.0, "mean_absolute_difference_in_changes_between_members_as_percent_of_their_mean_size": 9.0}, "RPBE against r²SCAN+rVV10": {"on_each_member's_sign": {"agree": 2, "disagree": 0}, "on_each_pair's_order": {"agree": 1, "disagree": 0}, "mean_difference": 0.835, "mean_absolute_difference_as_percent_of_the_mean_size": 39.0, "mean_absolute_difference_in_changes_between_members_as_percent_of_their_mean_size": 6.4}}}]}